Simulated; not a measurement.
{"formula": "Pb2O3", "space_group": "P2_1/c", "property": "relaxed structure and ground state", "method": {"name": "vdW-DF2", "program": "VASP 6.6.1", "in_general": "The crystal is relaxed with density functional theory in VASP, a plane-wave PAW code, using vdW-DF2, a nonlocal van der Waals functional, with spin. DFT starts from a learned potential's guess (PET-MAD or PET-OMat) where that lies near the starting structure, and from the starting structure too where the guess goes far. A few collinear magnetic orders are tried wherever a moment survives, and the relaxation keeps the starting symmetry unless such an order lowers it. All this is at 0 K, for perfectly ordered crystals, without zero-point energy, spin–orbit coupling or a Hubbard U. VASP gives the energies, forces and stresses, and our own optimiser moves the atoms and the cell, with the stress corrected for the finite cutoff.", "caveats": ["Spin–orbit coupling, which is left out, may narrow or close this gap. In our tests on 186 insulators with lead, pooled over methods from PBE and r²SCAN to hybrids and G₀W₀, it took 0.3 eV off the gap in the median, and up to 1.4."]}, "structure": {"cell": {"a": 7.856, "b": 5.917, "c": 8.092, "beta": 112.57}, "sites": [["Pb", "4e", 0.0908, 0.2455, 0.1159], ["Pb", "4e", 0.3849, 0.7463, 0.8532], ["O", "4e", 0.0726, 0.063, 0.3613], ["O", "4e", 0.1902, 0.5942, 0.5504], ["O", "4e", 0.3714, 0.1299, 0.7664]], "relaxed_in": "vdW-DF2", "starting_structure": "a calculated one from the Materials Project", "before_relaxation": {"space_group": "P2_1/c", "cell": {"a": 7.601, "b": 5.681, "c": 7.851, "beta": 112.93}, "sites": [["Pb", "4e", 0.0886, 0.2456, 0.1171], ["Pb", "4e", 0.3877, 0.7417, 0.8539], ["O", "4e", 0.0663, 0.0675, 0.3596], ["O", "4e", 0.1906, 0.5912, 0.5504], ["O", "4e", 0.3687, 0.1269, 0.7651]]}}, "values": {"volume_Å3_per_atom": 17.37, "density_g_per_cm3": 8.84, "formation_energy_eV_per_atom": -1.163, "band_gap_eV": 0.88, "least_direct_gap_eV": 0.93, "magnetic_order": "none"}, "notes_on_the_results": {"notes": ["Relaxed Pb₂O₃: space group P2_1/c, 20 atoms in the primitive cell, 17.37 Å³ per atom, 8.84 g/cm³", "Neighbours: Pb1 has 6 O at 2.20 to 2.32 Å [PbO₆ octahedron, angles 80 to 99°]. Pb2 has 4 O at 2.37 to 2.77 Å [PbO₄, with angles of 78 to 167°; 2 more O at 3.03 to 3.08 Å]. O1 has 3 Pb (2 at 2.31 and 1 at 2.32 Å). O2 has 4 Pb at 2.28 to 2.77 Å. O3 has 3 Pb (1 at 2.20, 1 at 2.37 and 1 at 2.55 Å). The shortest Pb–Pb distance is 3.46 Å.", "Formation energy: −1.163 eV per atom, from fcc Pb (space group Fm-3m) and O₂ molecules.", "Magnetism: no moments survive from a start with parallel spins.", "Band gap (vdW-DF2): 0.88 eV, indirect, from a point near k = (0.19, 0.27, −0.13) to the zone-boundary point k = (0.5, 0, 0). The least direct gap is 0.93 eV, at the zone-boundary point k = (0.5, 0, 0). Spin–orbit coupling, which is left out, may narrow or close this gap. In our tests on 186 insulators with lead, pooled over methods from PBE and r²SCAN to hybrids and G₀W₀, it took 0.3 eV off the gap in the median, and up to 1.4. Here k is in the reciprocal axes of the conventional cell."]}, "run_times": {"this_calculation": ["VASP, vdW-DF2 single point, 2 runs (20 atoms): 93 s (18 k-points, spin-polarised, light settings) and 2.9 min (60 k-points) on 32 vCPUs (AMD EPYC).", "The learned potential PET-OMat, finite-difference Hessian to precondition DFT's relaxation, 2 runs (20 atoms): 12 to 16 s each on 4 vCPUs (Intel Xeon).", "VASP, vdW-DF2 relaxation, 2 runs (20 atoms): 5.1 min (36 k-points, 3 steps) and 5.1 min (18 k-points, 5 steps) on 32 vCPUs (AMD EPYC).", "VASP, vdW-DF2 single point with band energies (20 atoms, 60 k-points, bands at 190 k-points): 8.8 min on 32 vCPUs (Intel Xeon).", "Together these used 13 vCPU-hours."]}}